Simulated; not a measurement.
{"formula": "MgVGe", "space_group": "P4/nmm", "property": "Bader charges", "method": {"name": "r²SCAN, with Bader's analysis of the density", "program": "our DFT code", "known_error": "In our tests on over 100 crystals, our DFT code's and VASP's mean charges of an element differed by 0.01 e in the median, and by about 0.3 e at most, in perchlorates, where our DFT code's match a calculation with all the electrons."}, "notes": ["A Bader charge is not an oxidation state: in a salt it's usually smaller, and in an alloy it also counts how the atoms share the space.", "Our own script averages the atoms' charges, and gives any maximum of the density on a bond between two like atoms of a non-metal or metalloid to those atoms.", "Electrons between the atoms, as in an electride, count as an atom's unless the density has a maximum there.", "The remaining notes are on the crystal's structure and ground state.", "r²SCAN can give a metal moments that are too large, or that the real one lacks, and can choose the wrong order."], "values": {"mean_charges_e": {"Mg": 1.58, "V": 0.56, "Ge": -2.14}, "mean_basin_volumes_Å3": {"Mg": 6.4, "V": 13.4, "Ge": 31.2}}, "structure": {"origin_choice": 2, "cell": {"a": 3.884, "c": 6.761}, "sites": [["Mg", "2c", 0.25, 0.25, 0.3415], ["V", "2a", 0.75, 0.25, 0], ["Ge", "2c", 0.25, 0.25, 0.7495]], "relaxed_in": "r²SCAN", "starting_structure": "a calculated one from the Alexandria database"}, "ground_state": {"method": "r²SCAN", "program": "our DFT code", "energy_above_hull_meV_per_atom": 62, "magnetic_order": "antiferromagnetic"}, "run_times": {"this_property": ["Our DFT code, r²SCAN single point with Bader charges (12 atoms, 480 k-points, spin-polarised): 43 s on 16 vCPUs (AMD EPYC)."]}}